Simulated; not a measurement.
{"formula": "Sr3Co2NbO9", "space_group": "C2", "property": "relaxed structure and formation energy", "method": {"name": "r²SCAN+U (U = 2.3 eV on Co)", "program": "dft", "known_error": "On oxides and halides with a U in our tests, it missed measured formation enthalpies by 0.03 eV per atom and volumes by 1% on average. Its competing phases and elements may have used any of our builds. Put on one zero, their energies agreed within 0.13 meV per atom in nine of ten, but about one magnetic run in fifty ended in another state."}, "notes": ["A learned potential took the relaxation's first steps, and DFT finished it. No distortion of lower symmetry was looked for, except any that an order of spins or orbitals brings, so the crystal may be unstable against one.", "The hull is built from a list of measured and predicted phases of these elements, in the same method. Most of those were relaxed by a learned potential and then loosely by DFT, which in a few left the potential's cell as it was.", "The energies of the metals with a U, and of O₂, F₂ and Cl₂, each have a shift that is fitted to measured formation enthalpies.", "A label such as Sr1 counts that element's sites, in the structure's order.", "The formation energy is relative to fcc Sr (ferromagnetic in r²SCAN, unlike the real metal; the moments lower that metal by about 8 meV per Sr atom), Co's fitted energy, bcc Nb and O₂'s fitted energy.", "Our list of phases has no other structure of this formula, so none was compared.", "Its gap is called direct or indirect in the zone of the magnetic cell, which is twice as large as the crystal's primitive cell and folds its bands.", "In our tests on oxides, the gap in r²SCAN with a U missed measured ones by 0.5 eV on average, and was about as often too wide as too narrow.", "r²SCAN+U can choose the wrong magnetic order, or give one to a crystal that really has none.", "With a U, an order of the d orbitals can distort a crystal far more than it really does."], "caution": "Some of these results are doubtful; see the notes after them.", "values": {"formation_energy_eV_per_atom": -2.481, "energy_above_hull_meV_per_atom": 36, "band_gap_eV": 0.44, "gap_is_direct": true, "least_direct_gap_eV": 0.44, "density_g_per_cm3": 5.65, "volume_Å3_per_atom": 12.11, "magnetic_order": "antiferromagnetic", "kind_of_order_is_decided_in_this_method": true, "net_moment_μB_per_formula_unit": 0.0, "dimensions_of_bonding": 3, "is_polar": true, "nearest_neighbours_Å": {"Co–O": 1.78, "Nb–O": 1.92, "Sr–O": 2.58}, "neighbours": {"Sr1 and Sr2": "12 O at 2.58 to 2.93 Å [SrO₁₂ cuboctahedron]", "Co": "6 O at 1.78 to 2.11 Å [CoO₆ octahedron, uneven bonds, angles 86 to 94°]", "Nb": "6 O (2 at 1.92, 2 at 1.97 and 2 at 2.03 Å) [NbO₆ octahedron, angles 86 to 95°]", "O1": "2 Co at 1.95 Å (174° apart) and 4 Sr (1 at 2.69, 2 at 2.71 and 1 at 2.87 Å)", "O2, O3 and O4": "1 Nb at 1.92 to 2.03 Å, 1 Co at 1.90 to 2.04 Å (Nb–O–Co 175 to 177°) and 4 Sr at 2.69 to 2.93 Å", "O5": "2 Co at 1.78 and 2.11 Å (168° apart) and 4 Sr at 2.58 to 2.91 Å"}, "shortest_distances_of_other_pairs_Å": {"Sr–Co": 3.3, "Sr–Nb": 3.4, "Co–Co": 3.88, "Sr–Sr": 3.88, "Co–Nb": 3.93}, "lowest_mixture_of_other_formulas": [{"formula": "Sr2CoNbO6", "space_group": "Fm-3m", "share_of_atoms": 0.667, "formation_energy_eV_per_atom": -2.802, "structure_is_from": "the Materials Project"}, {"formula": "Sr6Co5O15", "space_group": "R3", "share_of_atoms": 0.158, "formation_energy_eV_per_atom": -2.112, "structure_is_from": "the Materials Project"}, {"formula": "SrCo3O6", "space_group": "C2", "share_of_atoms": 0.121, "formation_energy_eV_per_atom": -1.619, "structure_is_by_analogy": true}, {"formula": "SrO2", "space_group": "C2/c", "share_of_atoms": 0.054, "formation_energy_eV_per_atom": -2.196, "structure_is_from": "OQMD"}], "energy_above_that_mixture_meV_per_atom": 36}, "structure": {"cell": {"a": 9.607, "b": 5.559, "c": 6.803, "beta": 90.53}, "sites": [["Sr", "2a", 0, 0, 0], ["Sr", "4c", 0.1655, 0.5006, 0.3239], ["Co", "4c", 0.1667, 0.5024, 0.8389], ["Nb", "2b", 0, 0.0051, 0.5], ["O", "2a", 0, 0.4845, 0], ["O", "4c", 0.0824, 0.7708, 0.6727], ["O", "4c", 0.0851, 0.273, 0.6656], ["O", "4c", 0.1669, 0.0114, 0.3352], ["O", "4c", 0.25, 0.2051, 0.9941]], "relaxed_in": "r²SCAN+U (U = 2.3 eV on Co)", "before_relaxation": {"source": "a calculated one from the Alexandria database", "space_group": "P-3m1", "cell": {"a": 5.597, "c": 6.834}, "sites": [["Sr", "1a", 0, 0, 0], ["Sr", "2d", "1/3", "2/3", 0.3191], ["Co", "2d", "1/3", "2/3", 0.8403], ["Nb", "1b", 0, 0, 0.5], ["O", "3e", 0.5, 0, 0], ["O", "6i", 0.1678, 0.8322, 0.67]]}}, "notes_on_the_results": {"notes": ["The crystal's relaxation began in space group P-3m1 with 15 atoms in the primitive cell, and didn't keep that symmetry.", "Through its 12 O, Sr1 shares faces with 6 Sr, 6 Co and 2 Nb, and corners with 12 Sr. Through its 12 O, Sr2 shares faces with 6 Sr, 5 Co and 3 Nb, and corners with 12 Sr. Through its 6 O, Co shares faces with 8 Sr, and corners with 3 Co (Co–O–Co 168 to 174°) and 3 Nb. Through its 6 O, Nb shares faces with 8 Sr, and corners with 6 Co.", "The SrO₂ in the mixture lies 9 meV per atom below a measured form, which is in space group I4/mmm (COD 1010114).", "Occupations of the d shells' natural orbitals, out of 1 for each spin, with U = 2.3 eV on Co: Co, majority 1.00 × 3, 0.98, 0.87 and minority 0.99, 0.43, 0.22 × 2, 0.21.", "The electrons with a U may settle in several states, and this is the lowest that a search found in this cell. The orbitals with a U have less symmetry than the starting structure, and the atoms were free to follow."]}, "run_times": {"relaxation_and_ground_state": ["The learned potential PET-OMat, first guess at the structure, which DFT may not use (15 atoms): 14 s on 4 vCPUs (AMD EPYC).", "r²SCAN+U single point, 3 runs (15 atoms, spin-polarised): from 36 s (144 k-points, light settings) to 3.1 min (72 k-points) on 4 vCPUs (AMD EPYC), summing to 4.6 min.", "r²SCAN+U single point, 2 runs (30 atoms, 72 k-points, spin-polarised, light settings): 15 to 72 s each on 16 vCPUs (AMD EPYC).", "r²SCAN+U search for the lowest filling of the orbitals, 4 runs (spin-polarised, light settings): from 20 s (30 atoms, 8 k-points) to 3.0 min (15 atoms, 18 k-points) on 4 vCPUs (AMD EPYC), summing to 7.8 min.", "r²SCAN+U single point, 17 runs: from 9 s (15 atoms, 144 k-points, light settings) to 51 s (15 atoms, 4×4×4 k-mesh, spin-polarised) on 4 vCPUs (AMD EPYC), summing to 8.4 min.", "r²SCAN+U single point, 30 runs (spin-polarised): from 11 s (30 atoms, 72 k-points, light settings) to 3.6 min (60 atoms, 288 k-points) on 16 vCPUs (AMD EPYC), summing to 21 min.", "r²SCAN+U relaxation, 10 runs: from 17 s (15 atoms, 288 k-points, spin-polarised, 6 steps) to 3.4 min (60 atoms, 80 k-points, spin-polarised, 8 steps) on 16 vCPUs (AMD EPYC), summing to 9.2 min.", "r²SCAN+U single point with band energies, 2 runs (30 atoms, 120 k-points, spin-polarised): 42 s (bands at 11 k-points) and 86 s (bands at 121 k-points) on 16 vCPUs (AMD EPYC).", "Together these used 10 vCPU-hours."]}}